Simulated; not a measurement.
{"formula": "Sr2CaBN3", "space_group": "P4/mmm", "property": "point defect", "of": {"defect": "Nd on Ca's site"}, "method": {"name": "HSE06 supercell at one k-point, with the atoms held where r²SCAN left them after a search in PBEsol, and corrected for its size, with the 4f electrons of Nd held in the core, as many as Nd³⁺ has", "program": "VASP 6.6.1, with our DFT code for the band gap and the permittivities, and pydefect 0.10.1 for the correction", "known_error": "This sort of defect wasn't checked systematically, but donors' levels deeper than 0.1 eV were 0.3 eV from measured ones on average, and anion vacancies' 0.5 eV; any level at which the 4f shell of Nd gains or loses an electron is missing, and so is any charge that needs one."}, "notes": ["Charges from +1 to −3 were calculated, in a supercell of 56 atoms whose images lie 10.5 Å apart. There, at one mean-value k-point, away from Γ, VASP relaxed 20 defect structures with PBEsol, and then, with r²SCAN, the best at each charge that the defect held. A relaxation stops, often at its first step in the second functional, once it is predicted to gain under 4 meV more in the first or 8 meV in the second, and that gain is counted. One that runs out of steps may have up to 50 meV left. The size correction (after Kumagai and Oba) uses a static permittivity of 24 to 124 by axis.", "The 4f electrons of Nd are held in the core, so any band edge, level or trapping that they would bring is left out.", "Only the nearest neighbours are listed, so longer bonds may be left out.", "A shallow level's depth isn't the hybrid's own, since the model takes its mass and permittivity from the study in r²SCAN.", "The remaining notes are on the crystal's structure and ground state.", "The gap in r²SCAN is typically 20 to 30% too narrow, by our tests."], "values": {"host_band_gap_eV": 1.7, "stable_charges": [1, 0], "transition_levels": [{"charges": "+1/0", "above_valence_band_eV": 1.7, "below_conduction_band_eV": 0.0, "kind": "shallow donor"}]}, "structure": {"cell": {"a": 3.716, "c": 8.379}, "sites": [["Sr", "2g", 0, 0, 0.2849], ["Ca", "1c", 0.5, 0.5, 0], ["B", "1d", 0.5, 0.5, 0.5], ["N", "1a", 0, 0, 0], ["N", "2h", 0.5, 0.5, 0.3392]], "relaxed_in": "r²SCAN", "starting_structure": "a calculated one, made by putting other elements into a structure from the Materials Project or the Crystallography Open Database and relaxing it with the learned potential PET-OMat"}, "ground_state": {"method": "r²SCAN", "program": "our DFT code", "energy_above_hull_meV_per_atom": 18, "magnetic_order": "none"}, "notes_on_the_results": {"notes": ["VASP then ran HSE06 on two of the defect's structures and on the perfect cell, with the atoms held. Those are the states that were stable in r²SCAN or might become so, and the hybrid hasn't tested any other charge. The valence-band top is the perfect cell's highest level, moved by r²SCAN's step from its k-point to the true top, and the gap of 1.7 eV is HSE06's by our DFT code.", "As the Fermi level rises through the gap, the defect's charge goes from +1 to 0. (+1/0) is shallow: no deeper state of its electron was found, and a hydrogen-like model with a calculated band mass of 0.34 free-electron masses binds it by under 0.01 eV. No negative state was found to be stable in the gap.", "Counting from the valence-band top, the study from r²SCAN's energies, in the same gap, has (+1/0) shallow, under 0.01 eV from the conduction-band bottom by a hydrogen-like model.", "At a charge of +1, it has 6 N at 2.55 to 2.72 Å, where Ca had 6 N at 2.63 to 2.84 Å."]}, "run_times": {"this_property": ["Our DFT code, r²SCAN single point (7 atoms, 72 k-points): 5 s on 4 vCPUs (AMD EPYC).", "Our DFT code, HSE06 single point with band energies (7 atoms, 128 k-points, bands at 1 k-point): 24 s on 16 vCPUs (AMD EPYC).", "Our DFT code, r²SCAN single point with band energies (7 atoms, 216 k-points, bands at 4 k-points): 5 s on 4 vCPUs (AMD EPYC).", "Our DFT code, r²SCAN DFPT Γ-point phonons, permittivity and Born charges with their ground state (7 atoms, 196 k-points, further k-points of its own for the field's response): 16 s on 16 vCPUs (AMD EPYC).", "Our DFT code, r²SCAN DFPT Γ-point phonons with their ground state (7 atoms, 768 k-points): 27 s on 16 vCPUs (AMD EPYC).", "pydefect, finite-size charge corrections, 27 runs: 2 to 4 s each on 4 vCPUs, summing to 76 s.", "Its runs, timed or not, include those on the perfect crystal, and the semilocal search for the defect's structures."]}}